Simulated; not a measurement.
{"formula": "Zr3CoNi", "space_group": "C2/m", "property": "magnetic ground state among collinear orders", "method": {"name": "r²SCAN", "program": "dft", "known_error": "On metals of V to Ni other than oxides and halides in our tests, it told rightly whether a magnet has a net moment or is an antiferromagnet in 82 of 96, made strong magnets' net moments 14% too large on average, and gave moments to 13 of 22 that have no magnetic order. Its competing phases and elements may have used any of our builds. Put on one zero, their energies agreed within 0.13 meV per atom in nine of ten, but about one magnetic run in fifty ended in another state."}, "notes": ["r²SCAN puts the magnetic metals Cr, Fe and Co too low in energy beside many of their compounds, so one that has been made can seem unstable, most of all where that element is among its competing phases."], "caution": "Some of these results are doubtful; see the notes after them.", "structure": {"cell": {"a": 9.143, "b": 5.551, "c": 7.769, "beta": 115.55}, "sites": [["Zr", "4i", 0.0065, 0, 0.2586], ["Zr", "4i", 0.3013, 0, 0.1357], ["Zr", "4i", 0.3027, 0, 0.6706], ["Co", "4g", 0, 0.2667, 0], ["Ni", "4h", 0, 0.2932, 0.5]], "relaxed_in": "r²SCAN", "starting_structure": "a calculated one from the Alexandria database"}, "values": {"magnetic_order": "none", "kind_of_order_is_decided_in_this_method": false, "net_moment_μB_per_formula_unit": 0.0}, "ground_state": {"method": "r²SCAN", "program": "dft", "energy_above_hull_meV_per_atom": 120}, "notes_on_the_results": {"notes": ["A second start reached a lower form with another magnetic state, so the kind of order isn't decided.", "Started from a learned potential's guess instead, DFT relaxes the crystal into another form, with space group C2/m and 18.07 Å³ per atom, which is 7 meV per atom lower, and which the energy above the hull doesn't count. That form is ferromagnetic, with moments of up to 0.65 μB within atomic spheres.", "No lower state came from starting with parallel or opposed spins."]}}